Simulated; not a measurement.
{"material": "amorphous Al₅₆Zr₃₉Ti₅ oxide", "nominal_atomic_percent": {"Al": 20.59, "O": 63.24, "Ti": 1.84, "Zr": 14.34}, "how_its_cells_were_made": "The learned potential PET-MAD-S 1.6 cooled 6 melts of about 99 atoms (starting temperature 3500 to 4100 K) at 78 to 91 K/ps, with its pressure corrected to DFT's, to 45% of their starting temperature, and then to 300 K in a few ps. VASP, in r²SCAN+rVV10 without spin, then relaxed each glass's atoms and volume at 0 K. Springs kept the hot anions from pairing. So fast a quench leaves more disorder than a real glass has, and the composition may really crystallise or unmix.", "cells": 6, "density": {"method": "The volume that VASP's r²SCAN+rVV10 gave after the learned potential's quench.", "known_error": "It was 4% from the measured density (root mean square) in 45 oxide glasses and dense films.", "g_per_cm3": 4.24}, "thermal_conductivity": {"method": "Calculated by the harmonic theory of Allen and Feldman, in r²SCAN+rVV10 without spin, by our plane-wave PAW DFT code. That relaxed each cell's atoms again at its volume, to 0.003 eV/Å, and found its force constants by perturbation theory, at 500 eV and Γ. They were interpolated to 4×4×4 wavevectors, with the long-ranged forces of the Born charges. A mode's diffusivity sums its couplings to the others by the heat flux, and we gave that sum's delta function a Gaussian's standard deviation of 1.3 to 1.4 meV, which is four spacings of the lower half of the modes. The modes have Bose–Einstein statistics, and the structure is frozen at every temperature. Anharmonicity, the long free paths of sound waves, any electrons' heat and a film's interfaces are left out.", "known_error": "It usually reads low, and it failed its check on films. For about 55 bulk oxide glasses at room temperature, it gave a median 0.8 of the measured value, and 0.65 to 1.1 for eight in ten. About a quarter of those were measured as diffusivities, which we multiplied by our own heat capacities. For 19 oxide and nitride films the median was 0.8 too, but that range was 0.5 to 1.6, and it predicted the changes between one laboratory's films no better than assuming none. In–Zn and In–Ga–Zn oxides read 0.45 to 0.75, and no oxide of Hf or Zr could be checked. Other temperatures are nearly unchecked, and the cold values can be much lower still, as Si₃N₄'s was at 100 K.", "numerical_tests": "In tests on three to fourteen oxide cells each, other k-points, a higher cutoff or HSE06 moved the value at 300 K by under 2%. Twice the atoms moved Al₂O₃'s by 2%, and SiO₂'s by −1 ± 8%. VASP's force constants, with our own sum, agreed within 3% in two cells.", "cautions": ["Some of these results are doubtful; see the notes after them."], "at_300_k_w_per_m_k": 1.13, "its_standard_error_over_the_cells": 0.01, "by_cell_at_300_k_w_per_m_k": {"1": 1.13, "2": 1.12, "3": 1.16, "4": 1.09, "5": 1.15, "6": 1.13}, "thermal_diffusivity_at_300_k_mm2_per_s": 0.455, "by_temperature_w_per_m_k": {"100 K": 0.481, "150 K": 0.719, "200 K": 0.9, "250 K": 1.03, "300 K": 1.13, "400 K": 1.25, "500 K": 1.33, "600 K": 1.37}, "notes_on_the_results": {"cautions": ["In cell 2, some interpolated modes away from Γ are imaginary, and are left out."]}}, "minimum_thermal_conductivity": {"method": "Cahill and Pohl's formula, for comparison, with the speeds of sound from Voigt's averages of VASP's r²SCAN+rVV10 elastic constants. For those a learned potential proposed how the ions follow a strain.", "known_error": "For about 75 oxides and nitrides, the value at 300 K was a median 1.0 times the measured one, and 0.7 to 1.6 for eight in ten. Such cells' Young's moduli average about a fifth under the measured ones, so the speeds are probably a tenth low.", "longitudinal_and_transverse_speeds_km_per_s": [6.69, 3.48], "at_300_k_w_per_m_k": 1.2, "at_high_temperature_w_per_m_k": 1.5}, "thermodynamics": {"method": "Our harmonic sums over the same r²SCAN+rVV10 modes of our DFT code, at constant volume.", "known_error": "They weren't checked against measurements. They leave out anharmonicity, expansion, the glass transition and the configurational entropy.", "heat_capacity_j_per_g_k": {"100 K": 0.194, "150 K": 0.323, "200 K": 0.433, "250 K": 0.52, "300 K": 0.586, "400 K": 0.673, "500 K": 0.724, "600 K": 0.756}, "vibrational_entropy_at_300_k_j_per_k_and_mole_of_atoms": 15.7, "zero_point_energy_mev_per_atom": 80.5}, "vibrations": {"method": "Our sums over the same harmonic r²SCAN+rVV10 modes and Allen–Feldman diffusivities of our DFT code, with the cells pooled. A participation ratio is 1 where all atoms share a mode's energy equally.", "known_error": "They weren't checked against measurements. In four cells of various glasses, VASP's wavenumbers agreed within about 5 cm⁻¹ (root mean square). So small a cell describes the lowest band poorly, and overstates a localised mode's participation ratio.", "columns": ["per cent of the modes", "their mean diffusivity in mm²/s", "per cent of the conductivity at 300 K", "their mean participation ratio at Γ", "per cent of the infrared intensity at Γ, by the Born charges of every cell"], "by_wavenumber_per_cm": {"0 to 100": [4.2, 0.936, 12.4, 0.26, 0.7], "100 to 200": [13.6, 0.577, 23.8, 0.35, 3.8], "200 to 300": [15.7, 0.475, 21.0, 0.46, 10.3], "300 to 400": [15.0, 0.412, 15.5, 0.47, 15.6], "400 to 500": [14.2, 0.381, 11.8, 0.43, 18.5], "500 to 600": [12.0, 0.323, 7.1, 0.38, 20.4], "600 to 700": [9.6, 0.285, 4.1, 0.33, 13.3], "700 to 800": [8.5, 0.278, 2.8, 0.28, 10.3], "800 to 900": [5.7, 0.248, 1.3, 0.18, 5.3], "900 to 1000": [1.5, 0.165, 0.2, 0.06, 1.8], "1000 to 1100": [0.1, 0.024, 0.0, 0.02, 0.1]}}, "dielectric_response": {"method": "Perturbation theory in r²SCAN+rVV10 by our DFT code, on a shifted 2×2×2 mesh, with the ions' part from the harmonic modes at Γ. One soft mode can dominate that part in a cell, so these are medians over every cell.", "known_error": "These weren't themselves checked against measurements. In 356 oxide cells both constants were a median 2% above those of a method in VASP, whose static constant erred by about 25% against measured oxides. That one was 1.6 to 1.8 times too high for five of nine films with much La or Zr, and only 0.4 to 0.6 of the four highest measured constants, those of Nb₂O₅, SrTa₂O₆, LaLuO₃ and a bismuth borate.", "electronic_dielectric_constant": 3.75, "static_dielectric_constant": 15.1, "mean_born_charges_e": {"Al": 2.95, "O": -2.19, "Ti": 4.5, "Zr": 4.83}}, "run_times": ["r²SCAN+rVV10 relaxation, perturbation theory with a field and Allen–Feldman sums in our DFT code, 6 runs (98 to 103 atoms): 360 to 517 s each on 16 vCPUs (AMD EPYC)."]}